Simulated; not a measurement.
{"formula": "BaSr3Co4O12", "space_group": "P1", "property": "Bader charges", "method": {"name": "r²SCAN+U (U = 2.3 eV on Co), with Bader's analysis of the density", "program": "our DFT code", "known_error": "In our tests on over 100 crystals, our DFT code's and VASP's mean charges of an element differed by 0.01 e in the median, and by about 0.3 e at most, in perchlorates, where our DFT code's match a calculation with all the electrons."}, "notes": ["A Bader charge is not an oxidation state: in a salt it's usually smaller, and in an alloy it also counts how the atoms share the space.", "Our own script averages the atoms' charges, and gives any maximum of the density on a bond between two like atoms of a non-metal or metalloid to those atoms.", "The remaining notes are on the crystal's structure and ground state.", "In our tests on oxides, the gap in r²SCAN with a U missed measured ones by 0.5 eV on average, and was about as often too wide as too narrow.", "r²SCAN+U can choose the wrong magnetic order, or give one to a crystal that really has none.", "With a U, an order of the d orbitals can distort a crystal far more than it really does."], "caution": "The crystal's structure or ground state is in some doubt; see the notes after the results.", "structure": {"cell": {"a": 4.857, "b": 5.493, "c": 9.394, "alpha": 90.08, "beta": 90.68, "gamma": 90.03}, "sites": [["Ba", "1a", 0, 0, 0], ["Sr", "1a", 0.012, 0.5001, 0.5017], ["Sr", "1a", 0.5037, 0.4985, 0.1692], ["Sr", "1a", 0.5166, 0.9992, 0.6674], ["Co", "1a", 0.1762, 0.4996, 0.8305], ["Co", "1a", 0.3529, 0.9995, 0.3407], ["Co", "1a", 0.6762, 0.4997, 0.8301], ["Co", "1a", 0.8533, 0.9998, 0.3405], ["O", "1a", 0.095, 0.2271, 0.2662], ["O", "1a", 0.1063, 0.772, 0.2662], ["O", "1a", 0.119, 0, 0.4923], ["O", "1a", 0.4082, 0.4998, 0.6797], ["O", "1a", 0.4323, 0.7233, 0.9081], ["O", "1a", 0.4355, 0.2757, 0.9077], ["O", "1a", 0.5893, 0.0002, 0.1886], ["O", "1a", 0.6078, 0.2251, 0.4153], ["O", "1a", 0.6177, 0.7742, 0.415], ["O", "1a", 0.9141, 0.7223, 0.7521], ["O", "1a", 0.9174, 0.277, 0.7519], ["O", "1a", 0.9365, 0.4999, 0.9828]], "relaxed_in": "r²SCAN+U (U = 2.3 eV on Co)", "starting_structure": "a calculated one from the Materials Project"}, "values": {"mean_charges_e": {"Ba": 1.63, "Sr": 1.67, "Co": 1.61, "O": -1.09}, "mean_basin_volumes_Å3": {"Ba": 21.8, "Sr": 16.7, "Co": 6.6, "O": 12.7}}, "ground_state": {"method": "r²SCAN+U", "program": "our DFT code", "energy_above_hull_meV_per_atom": 8, "magnetic_order": "ferrimagnetic"}, "notes_on_the_results": {"notes": ["The remaining notes are on the crystal's structure and ground state.", "The crystal's relaxation moved far from the starting structure.", "The crystal's structure is within 0.1 Å of space group Pm.", "The crystal's relaxation began in space group Pmm2 with 20 atoms in the primitive cell, and didn't keep that symmetry.", "Its opposed Co moments are equal, as in an antiferromagnet, and it counts as ferrimagnetic only because no symmetry relates their sites.", "The pattern of the opposed spins is in doubt, since the order that was lowest in rougher runs seems to lack a change of structure by which the ground state gained."]}, "run_times": {"this_property": ["Our DFT code, r²SCAN+U single point with Bader charges (20 atoms, 144 k-points, spin-polarised): 2.0 min on 16 vCPUs (AMD EPYC)."]}}